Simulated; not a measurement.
{"material": "amorphous SiO₂/largely crystalline HfO₂ with an oxide layer of 75% La and 25% Ac", "family": "dipole layers between amorphous silica and largely crystalline hafnia", "design": {"dopant": "Ac", "codopant": "La", "share": 75}, "added_cations_1e14_per_cm2": {"Ac": 1.81, "La": 5.44}, "method": "Learned potentials made this structure. NEP89 quenched the two films, and PET-MAD relaxed them, and then, with every mass set to 25 u, melted the middle of the stack at 5000 K, held it at 3200 K for 4.5 ps, cooled it to 1400 K in 9 ps and then to 100 K, and relaxed it. r²SCAN at 500 eV (PAW, Γ point, dipole correction) then relaxed it for up to 12 steps, towards 0.12 eV/Å. Atoms tagged 0 stayed where the potentials put them, and those tagged 2 moved as one body. The undoped stacks' and crystalline oxides' values were calculated beforehand in the DFT code, with the same PAW files. A threshold shift is the vacuum step of a blank, which is the same stack with a layer of HfO₂, less this stack's.", "check_against_measurements": "This method missed its check: for six elements, differences between mean shifts were 0.32 V off, where 0.25 was allowed and predicting no change gives 0.44. That supports a large change's direction, and not its size. The other quantities are unchecked. No measured shift was compared for Ac.", "limits": "There is no silicon channel, gate metal or fixed charge, and the layer was put at the interface by hand. The potentials have no explicit long-range electrostatics. PET-MAD's energies favour large dipoles more than r²SCAN's do, so it probably exaggerates differences between layers. The slab's free faces can set its gap. The melt's height is fixed by an assumed volume for each oxide, which the added thickness mostly repeats.", "note": "This is one small glass. Its step scatters from glass to glass by 0.6 to 1.2 V, depending on the layer, so only the mean of many is a prediction. A state's shares are as the DFT code divides it among the atoms, and another division would give other shares.", "zero_of_the_shifts": "The blank only adds HfO₂ to HfO₂, which should shift nothing, yet its vacuum step lies 0.26 ± 0.05 V from that of the stack with no layer, for an unknown cause. So the zero of these shifts is unsure by about that much, and those from the blank were mostly more negative than the measured ones.", "threshold_shift_of_all_cells_V": {"mean": -0.598, "standard_error": 0.068, "cells": 128, "mean_from_the_stack_with_no_layer": -0.333}, "r2SCAN": {"vacuum_step_hafnia_less_silica_eV": -1.644, "slab_gap_eV": 3.967, "highest_filled_state_shares": {"Si": 0.04, "O": 0.94, "Hf": 0.0, "Ac": 0.0, "La": 0.02}, "lowest_empty_state_shares": {"Si": 0.0, "O": 0.41, "Hf": 0.57, "Ac": 0.0, "La": 0.02}, "threshold_shift_V": -0.661, "largest_force_left_eV_per_angstrom": 0.115, "dopants": {"Ac": {"effective_coordination_number": 6.54, "oxygen_bond_angstrom": 2.59, "share_of_its_oxygens_on_Si": 0.33, "share_of_its_oxygens_on_Hf": 0.75}, "La": {"effective_coordination_number": 5.85, "oxygen_bond_angstrom": 2.447, "share_of_its_oxygens_on_Si": 0.57, "share_of_its_oxygens_on_Hf": 0.6}}, "Si_O_Si_bridges": 40, "oxygens_on_one_Si": 16, "O_O_bonds": 0}, "structure_from_the_learned_potentials": {"cell_angstrom": [10.5, 10.5, 30.0], "elements": "Si O Si Si Si O O Si O O Si O O O O O Si O Si O O O O Si O Si Si O O O O Si O O O Si Si Si O O O Si Si Si Si O Si O O O O O O Si O O Si O O O O O O O O O Si O O Si O O Hf Hf O O O O Hf O Hf O O O O O O O Hf O O O O Hf Hf O O O Hf Hf O O Hf Hf O O O Hf O O O O O O O Hf Hf O Hf O O O O O O O O Hf O Hf O Hf Hf O O Hf O Hf O Hf O Hf Hf O O O Ac La La O O O O O La La La Ac O La O O O O", "tags": "00010100000110000111010101100011010000111011011010101100001101001110101121222121112211121121222212212221221122112221221111221112121121122122111111111111111111111111", "positions_angstrom": [[4.517, 4.554, 6.379], [3.075, 4.313, 7.072], [4.161, 9.939, 6.396], [1.406, 6.334, 15.193], [8.043, 7.101, 6.462], [4.371, 0.498, 10.434], [4.951, 3.144, 5.722], [3.866, 0.668, 8.877], [1.1, 3.578, 8.739], [8.564, 9.489, 8.828], [5.426, 1.963, 6.739], [10.289, 6.267, 15.098], [7.731, 3.059, 12.499], [9.339, 2.092, 8.467], [1.422, 2.11, 6.632], [8.844, 5.83, 5.865], [1.598, 0.598, 7.212], [6.115, 7.006, 12.465], [4.45, 0.525, 12.101], [9.109, 10.349, 11.328], [9.036, 8.365, 6.524], [4.539, 9.486, 12.657], [6.899, 2.22, 7.305], [4.973, 4.07, 15.113], [2.257, 0.732, 8.691], [7.612, 7.636, 12.485], [8.985, 9.12, 10.35], [7.51, 6.721, 7.959], [4.508, 1.939, 8.093], [8.569, 0.456, 6.57], [7.827, 1.152, 14.366], [2.322, 5.574, 12.319], [5.689, 4.797, 7.486], [9.893, 4.339, 13.266], [2.621, 10.382, 6.177], [6.006, 6.187, 8.258], [9.541, 4.578, 6.581], [8.461, 1.982, 7.086], [5.002, 4.966, 13.761], [5.626, 6.194, 9.787], [7.776, 8.137, 10.942], [9.264, 9.726, 7.36], [6.867, 2.168, 13.538], [9.179, 5.549, 14.111], [1.624, 3.633, 7.186], [2.55, 8.335, 10.266], [1.244, 8.023, 11.136], [5.227, 0.574, 5.924], [8.731, 6.57, 12.927], [0.638, 4.596, 6.321], [10.368, 8.269, 10.32], [5.017, 7.252, 7.537], [1.96, 5.474, 13.933], [4.888, 6.518, 13.405], [9.304, 4.631, 8.214], [4.519, 5.859, 5.388], [5.155, 7.275, 5.911], [0.322, 10.137, 7.405], [1.27, 8.887, 12.55], [3.65, 6.601, 12.318], [6.736, 7.377, 5.527], [8.008, 5.091, 15.086], [4.384, 8.617, 5.49], [4.37, 9.854, 8.036], [2.488, 4.062, 11.92], [9.664, 3.564, 10.673], [9.338, 3.184, 12.218], [8.979, 3.137, 6.064], [7.684, 8.838, 13.544], [10.008, 3.449, 9.099], [3.116, 0.964, 12.864], [10.19, 1.932, 12.739], [3.644, 2.958, 23.092], [0.978, 1.343, 19.917], [8.887, 1.547, 22.607], [3.646, 1.586, 24.566], [1.897, 4.076, 22.79], [3.939, 7.984, 20.915], [0.145, 2.961, 23.087], [8.447, 3.961, 18.0], [8.491, 0.725, 20.648], [9.276, 7.297, 18.352], [5.392, 1.547, 22.606], [3.642, 6.846, 24.537], [1.253, 0.317, 14.589], [0.224, 7.998, 20.866], [7.165, 8.001, 20.809], [1.899, 9.332, 22.778], [6.689, 9.627, 18.363], [10.41, 0.119, 20.891], [7.144, 4.406, 24.61], [0.787, 2.899, 16.018], [3.641, 4.404, 24.612], [0.147, 8.216, 23.058], [5.392, 5.554, 24.176], [8.893, 4.073, 22.795], [9.474, 9.787, 16.216], [3.65, 9.642, 24.596], [8.897, 0.291, 24.184], [2.564, 9.561, 14.032], [5.392, 4.074, 22.8], [0.146, 4.406, 24.605], [7.147, 8.212, 23.062], [5.729, 6.701, 20.513], [0.144, 6.846, 24.53], [5.39, 6.801, 22.584], [3.429, 3.312, 20.933], [9.046, 6.973, 20.328], [5.402, 9.33, 22.781], [1.896, 6.806, 22.58], [6.609, 0.142, 20.197], [7.4, 2.672, 20.904], [7.142, 1.588, 24.567], [0.148, 9.643, 24.596], [0.146, 1.587, 24.557], [8.799, 3.813, 19.937], [3.648, 8.213, 23.06], [7.142, 6.846, 24.538], [2.294, 3.523, 16.983], [10.172, 5.32, 20.328], [4.752, 7.489, 14.671], [3.628, 9.855, 15.83], [8.888, 6.802, 22.581], [7.151, 9.643, 24.601], [1.505, 3.373, 18.876], [1.858, 8.577, 18.242], [0.213, 3.0, 21.023], [1.896, 5.554, 24.169], [6.546, 8.25, 16.861], [7.142, 2.96, 23.093], [8.706, 9.772, 19.019], [10.185, 9.124, 17.841], [8.894, 5.554, 24.171], [2.394, 6.074, 19.637], [3.511, 3.377, 15.295], [5.399, 0.292, 24.185], [1.9, 1.549, 22.605], [2.921, 0.022, 17.679], [8.897, 9.331, 22.779], [1.9, 0.292, 24.182], [7.459, 5.508, 20.157], [2.117, 7.917, 20.142], [1.738, 4.431, 20.533], [4.643, 9.767, 18.388], [6.055, 2.894, 14.755], [2.729, 0.363, 19.852], [9.081, 1.838, 16.728], [9.718, 10.215, 13.49], [1.743, 2.714, 13.653], [5.243, 5.012, 16.398], [5.34, 6.651, 18.648], [1.946, 7.854, 15.175], [5.765, 1.314, 12.656], [1.208, 6.432, 11.537], [4.726, 8.106, 10.43], [7.411, 5.887, 17.16], [3.967, 7.262, 16.9], [6.112, 9.792, 15.04], [9.322, 1.882, 19.243], [4.773, 1.497, 20.116], [3.431, 1.925, 17.673], [0.782, 0.471, 18.018], [2.073, 5.61, 16.521], [6.908, 0.579, 17.142]]}, "structure_after_r2SCAN": {"cell_angstrom": [10.5, 10.5, 30.0], "elements": "Si O Si Si Si O O Si O O Si O O O O O Si O Si O O O O Si O Si Si O O O O Si O O O Si Si Si O O O Si Si Si Si O Si O O O O O O Si O O Si O O O O O O O O O Si O O Si O O Hf Hf O O O O Hf O Hf O O O O O O O Hf O O O O Hf Hf O O O Hf Hf O O Hf Hf O O O Hf O O O O O O O Hf Hf O Hf O O O O O O O O Hf O Hf O Hf Hf O O Hf O Hf O Hf O Hf Hf O O O Ac La La O O O O O La La La Ac O La O O O O", "tags": "00010100000110000111010101100011010000111011011010101100001101001110101121222121112211121121222212212221221122112221221111221112121121122122111111111111111111111111", "positions_angstrom": [[4.517, 4.554, 6.379], [3.075, 4.313, 7.072], [4.161, 9.939, 6.396], [1.44, 6.381, 15.022], [8.043, 7.101, 6.462], [4.429, 0.503, 10.399], [4.951, 3.144, 5.722], [3.866, 0.668, 8.877], [1.1, 3.578, 8.739], [8.564, 9.489, 8.828], [5.426, 1.963, 6.739], [10.325, 6.354, 14.946], [7.752, 3.134, 12.437], [9.339, 2.092, 8.467], [1.422, 2.11, 6.632], [8.844, 5.83, 5.865], [1.598, 0.598, 7.212], [6.186, 6.969, 12.391], [4.51, 0.542, 12.05], [9.08, 10.376, 11.319], [9.036, 8.365, 6.524], [4.605, 9.512, 12.613], [6.899, 2.22, 7.305], [5.005, 4.067, 15.028], [2.257, 0.732, 8.691], [7.674, 7.606, 12.398], [9.007, 9.151, 10.337], [7.51, 6.721, 7.959], [4.508, 1.939, 8.093], [8.569, 0.456, 6.57], [7.885, 1.186, 14.247], [2.38, 5.616, 12.176], [5.689, 4.797, 7.486], [9.939, 4.335, 13.252], [2.621, 10.382, 6.177], [6.006, 6.187, 8.258], [9.541, 4.578, 6.581], [8.461, 1.982, 7.086], [5.018, 4.947, 13.665], [5.621, 6.185, 9.781], [7.792, 8.155, 10.876], [9.264, 9.726, 7.36], [6.91, 2.204, 13.453], [9.216, 5.609, 13.984], [1.624, 3.633, 7.186], [2.609, 8.445, 10.2], [1.3, 8.096, 11.049], [5.227, 0.574, 5.924], [8.828, 6.535, 12.71], [0.638, 4.596, 6.321], [10.41, 8.343, 10.264], [5.017, 7.252, 7.537], [1.985, 5.492, 13.783], [4.948, 6.505, 13.317], [9.304, 4.631, 8.214], [4.519, 5.859, 5.388], [5.155, 7.275, 5.911], [0.322, 10.137, 7.405], [1.315, 8.941, 12.47], [3.713, 6.63, 12.229], [6.736, 7.377, 5.527], [7.989, 5.255, 14.926], [4.384, 8.617, 5.49], [4.37, 9.854, 8.036], [2.542, 4.11, 11.756], [9.684, 3.601, 10.66], [9.364, 3.208, 12.191], [8.979, 3.137, 6.064], [7.79, 8.753, 13.51], [10.008, 3.449, 9.099], [3.171, 0.996, 12.783], [10.217, 1.947, 12.677], [3.603, 3.206, 22.894], [0.948, 1.536, 19.728], [8.846, 1.795, 22.409], [3.605, 1.834, 24.369], [1.855, 4.324, 22.592], [3.906, 8.2, 20.746], [0.104, 3.21, 22.89], [8.443, 4.158, 17.839], [8.466, 0.944, 20.474], [9.24, 7.466, 18.175], [5.351, 1.796, 22.408], [3.6, 7.094, 24.34], [1.328, 0.346, 14.533], [0.18, 8.238, 20.677], [7.112, 8.205, 20.584], [1.858, 9.581, 22.58], [6.663, 9.782, 18.278], [10.386, 0.37, 20.766], [7.103, 4.654, 24.413], [0.815, 2.996, 15.828], [3.6, 4.652, 24.414], [0.106, 8.464, 22.86], [5.351, 5.802, 23.978], [8.852, 4.321, 22.598], [9.416, 9.883, 16.051], [3.609, 9.89, 24.398], [8.856, 0.54, 23.986], [2.626, 9.608, 13.932], [5.351, 4.322, 22.602], [0.105, 4.654, 24.407], [7.106, 8.461, 22.865], [5.712, 6.842, 20.348], [0.102, 7.094, 24.332], [5.349, 7.049, 22.386], [3.378, 3.496, 20.735], [9.02, 7.188, 20.135], [5.36, 9.579, 22.583], [1.855, 7.054, 22.382], [6.584, 0.361, 20.068], [7.386, 2.9, 20.724], [7.1, 1.836, 24.37], [0.107, 9.892, 24.398], [0.105, 1.835, 24.36], [8.794, 4.021, 19.764], [3.607, 8.462, 22.862], [7.1, 7.094, 24.341], [2.292, 3.619, 16.816], [10.153, 5.546, 20.155], [4.832, 7.466, 14.592], [3.677, 9.856, 15.743], [8.847, 7.05, 22.383], [7.11, 9.891, 24.404], [1.458, 3.574, 18.685], [1.824, 8.72, 18.035], [0.181, 3.228, 20.836], [1.855, 5.802, 23.971], [6.511, 8.365, 16.835], [7.1, 3.208, 22.895], [8.696, 9.958, 18.885], [10.152, 9.28, 17.675], [8.853, 5.802, 23.973], [2.348, 6.321, 19.488], [3.549, 3.356, 15.176], [5.358, 0.54, 23.987], [1.859, 1.798, 22.407], [2.88, 0.115, 17.511], [8.855, 9.579, 22.581], [1.858, 0.54, 23.984], [7.446, 5.703, 19.998], [2.089, 8.179, 19.979], [1.698, 4.647, 20.319], [4.611, 9.969, 18.312], [6.118, 2.91, 14.692], [2.62, 0.391, 19.72], [9.037, 2.021, 16.574], [9.784, 10.223, 13.46], [1.789, 2.768, 13.498], [5.248, 4.994, 16.323], [5.259, 6.728, 18.516], [2.004, 7.886, 15.006], [5.82, 1.351, 12.569], [1.283, 6.495, 11.4], [4.782, 8.136, 10.375], [7.366, 6.046, 16.998], [3.917, 7.367, 16.77], [6.191, 9.825, 14.936], [9.314, 2.083, 19.075], [4.672, 1.596, 19.917], [3.378, 2.02, 17.599], [0.738, 0.623, 17.852], [2.096, 5.674, 16.358], [6.888, 0.702, 17.026]]}, "run_times": ["melt and quench of 2 cells with the learned potential PET-MAD, 64 runs (164 atoms): 1,995 to 6,386 s each on 4 vCPUs (AMD EPYC, Intel Xeon).", "r²SCAN relaxation, 128 runs (164 atoms): 280 to 3,078 s each on 16 vCPUs (AMD EPYC, Intel Xeon).", "HSE06 single point, 4 runs (164 atoms): 790 to 1,304 s each on 16 vCPUs (AMD EPYC, Intel Xeon)."]}